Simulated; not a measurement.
{"defect": "a vacancy of O", "place": "0.0 Å into the amorphous HfO₂ from interface 1, amorphous In₂O₃ under amorphous HfO₂", "stack": "amorphous HfO₂ on amorphous In₂O₃", "series": ["the O vacancy in a stack of amorphous HfO₂ on amorphous In₂O₃, by its depth at interface 1, amorphous In₂O₃ under amorphous HfO₂"], "model": "The clean cell has 250 atoms and is 11.0 × 11.0 Å in the plane. It repeats 14 Å of amorphous In₂O₃ and 12 Å of amorphous HfO₂, with no vacuum. The periodic stack has 14 Å of amorphous In₂O₃ and 12 Å of amorphous HfO₂, with two abrupt interfaces and no hydrogen. Both glasses were melted and quenched together, with walls to keep their cations from mixing, on the learned potential NEP89, and then annealed on the learned potential PET-MAD, while a restraint kept the layers from polarising along the normal. This one was chosen from 8 that r²SCAN relaxed, by their energies, gaps, built-in fields and odd coordinations. r²SCAN aged it by keeping whichever of 420 local disturbances lowered it without ordering the glass further, and relaxed its atoms and its period at a fixed area. It is one model of many possible local structures.", "method": "Plane-wave PAW DFT in our DFT code, with waves that fade out about a cutoff of 510 eV and end at 561, the one k-point (¼, ¼, ¼) and 0.01 eV of Gaussian smearing. The meta-GGA r²SCAN and the screened hybrid HSE06 each relaxed all the atoms, at a fixed lattice. The learned potential PET-MAD, which knows no charge, relaxed 40 starts near this site and proposed 5 forms. Rough neutral single points, and then the relaxed states' orbitals, suggested which charges could be stable with the Fermi level between about -0.3 and 3.6 eV on HSE06's scale below. No charge past ±4 was tried, nor past ±2 in a cell that differs from the clean one only by an O atom or an added H. r²SCAN relaxed the likeliest forms, and some that were built by rule, with the charge +2 or 0. In each charge that it held, it also relaxed any new form among the lowest two that another learned potential found from those forms and 32 or more distortions. That search had two rounds, whose starts and forms are counted together, repeats included. The second had more and other distortions, and handed up to twice as many forms to r²SCAN. HSE06 relaxed the lowest of them and further starts, with the charge +2 or 0. Each charge's lowest state was then solved again, in every functional, with a free spin and a search for lower electronic states. A charge counts only if it stays at the defect. Its periodic images are removed by this study's own solution of Komsa and Pasquarello's model, with a Gaussian charge and a fitted dipole between layers of calculated permittivity, lined up at the far atoms. As a check, HSE06 relaxed each state again in a cell of twice the area, without that search. A layer's band edges are calculated apart, in the same functional on a k-mesh, and lined up by the potential at its inner atoms. They are the bulk material's, and lack a thin layer's confinement, though a monolayer's are those of the lone sheet. A crystal's have r²SCAN's shift from spin–orbit coupling, which nothing else has, and a glass's lie in the tails of its bands. No energy has vibrations or temperature.", "known_errors": "Against 10 measured levels of dangling bonds at Si and SiC under SiO₂, HSE06 was 0.58 eV off on average (28% of the gap). That failed our check, as it did no better between like cases than predicting no change. On Si its +1/0 levels were on average 0.31 eV too low (28%), and its 0/−1 levels 0.13 eV too high (12%). On SiC those of a C adatom over a second-layer C, which may not be the measured centre, were 2.01 eV too high (62%). Against 46 measured levels of main-group defects in bulk crystals, placed in the middle of such stacks' channels, HSE06 gave a value for 43, and was 0.13 eV off on average (7% of the gap). That missed our marks, but beat predicting no change between like cases. Against 24 measured levels of transition metals placed likewise, HSE06 was 0.18 eV off on average (13% of the gap). That passed our check. Against 9 measured levels in insulators, which are less surely assigned, HSE06 gave a value for 7, and was 0.54 eV off on average (8% of the insulator's calculated gap), mostly too low. That missed our marks, but beat predicting no change between like cases. Against 36 measured valence offsets at insulators, HSE06 was 0.73 eV off on average (36% of their size), mostly too low. That missed our marks, but beat predicting no change between like cases. HSE06's isotropic hyperfine couplings were a median of 22% from 9 measured ones. That missed our marks, but beat predicting no change between like cases. A 4×4 k-mesh moved r²SCAN's formation energies of seven defects by up to 0.03 eV (about 1%) in a stack on Si that is 12 Å wide, and a Si vacancy's by 0.18 eV (about 5%) in one of 11 Å. The search for forms had one round unless the method says two, and it can miss a lower one, above all in a glass. After one round, a harder search put some charge over 0.1 eV lower in r²SCAN in 18 of 70 random defects, by 0.55 eV on average (19% of those formation energies) and up to 1.3. After two, a third round did so in 8 of 50 others, by 0.47 eV on average (23% of those formation energies) and up to 1.0. A state with fewer than two unpaired electrons had our DFT code's light search for lower electronic states, and its standard one lowered none of 180 such states. In 139 defects, VASP's r²SCAN levels on the same structures differed by 0.02 eV on average (0.8% of the first layer's HSE06 gap).", "notes": ["No vacancy was annealed. An ionic glass can close up around an ionised one, so charge +2 may reach lower forms, which would raise its levels. In two bulk cells of amorphous IGZO, anneals gained 0.5 to 0.9 eV, though much of that may have been the glass's own ageing.", "None of the other charges that were tried gave HSE06 a deep level in that range. This cell can't show a shallow level.", "The defect may have further levels in its own layer's wider gap, since a charge whose orbital lies in the bands of amorphous In₂O₃ can't be kept on it here.", "In the cell of twice the area, the stack rearranged far from the defect in charge +2, so that gives no check."], "conventions": "Edges, levels and orbitals count from each functional's own valence edge of amorphous In₂O₃, where that layer comes nearest to the defect. A formation energy has the Fermi level there, and exchanges atoms with O₂ molecules. Atoms keep their numbers in the clean stack. The near atoms' places count from the defect's centre, with z across the layers. Each is at its periodic image nearest that, so a bond may cross the cell's edge. An IAO charge is an atom's charge in our DFT code's intrinsic atomic orbitals.", "the_site_in_the_clean_stack_in_HSE06": {"atoms": [{"atom": "O113", "bonds_angstrom": ["Hf 2.140", "Hf 2.150", "In 2.329", "Hf 2.359"], "bond_angles_degrees": [93.6, 97.0, 105.7, 115.0, 119.1, 123.0], "iao_charge": -0.81}], "distances_between_its_neighbours_angstrom": [3.28, 3.42, 3.51, 3.77, 3.89, 3.94]}, "band_edges_eV": {"HSE06": {"amorphous In₂O₃": {"valence": 0.0, "conduction": 2.04}, "amorphous HfO₂": {"valence": -0.3, "conduction": 5.26}}, "HISS": {"amorphous In₂O₃": {"valence": 0.0, "conduction": 2.96}, "amorphous HfO₂": {"valence": -0.32, "conduction": 6.04}}, "TASK": {"amorphous In₂O₃": {"valence": 0.0, "conduction": 2.02}, "amorphous HfO₂": {"valence": -0.3, "conduction": 5.02}}, "r²SCAN": {"amorphous In₂O₃": {"valence": 0.0, "conduction": 1.12}, "amorphous HfO₂": {"valence": -0.3, "conduction": 4.15}}}, "lowest held charges as the Fermi level rises through the gap of amorphous In₂O₃": {"HSE06": ["+2"], "HISS": ["+2"], "TASK": ["+2"], "r²SCAN": ["+2"]}, "charge_states": [{"charge": "+2", "formation_energy_eV": {"HISS": -1.96}, "in_HSE06": {"net_spin_moment_mu_B": 0, "atoms": [{"atom": "Hf156", "bonds_angstrom": {"O235": 1.922, "O126": 2.054, "O203": 2.06, "O55": 2.062, "O243": 2.064}, "iao_charge": 1.52, "iao_charge_in_the_clean_stack": 1.53}, {"atom": "Hf139", "bonds_angstrom": {"O197": 2.011, "O107": 2.041, "O243": 2.085, "O224": 2.11, "O237": 2.112, "O250": 2.603}, "iao_charge": 1.62, "iao_charge_in_the_clean_stack": 1.65}, {"atom": "In21", "bonds_angstrom": {"O220": 2.068, "O104": 2.074, "O225": 2.087, "O130": 2.14, "O89": 2.177}}, {"atom": "Hf142", "bonds_angstrom": {"O89": 1.994, "O116": 2.03, "O245": 2.095, "O55": 2.145, "O250": 2.145, "O231": 2.214}, "iao_charge": 1.54, "iao_charge_in_the_clean_stack": 1.6}, {"atom": "In2", "bonds_angstrom": {"O54": 2.101, "O67": 2.116, "O223": 2.131, "O73": 2.256, "O216": 2.326, "O122": 2.351}, "iao_charge": 1.26, "iao_charge_in_the_clean_stack": 1.25}, {"atom": "O79", "bonds_angstrom": {"In8": 2.098, "In48": 2.108, "In4": 2.143}, "bond_angles_degrees": [100.9, 104.1, 128.0], "iao_charge": -0.82, "iao_charge_in_the_clean_stack": -0.79}, {"atom": "In8", "bonds_angstrom": {"O57": 2.088, "O79": 2.098, "O112": 2.227, "O64": 2.355, "O96": 2.373, "O115": 2.393}, "iao_charge": 1.24, "iao_charge_in_the_clean_stack": 1.21}, {"atom": "O239", "bonds_angstrom": {"In11": 2.055, "In44": 2.135, "In5": 2.144}, "bond_angles_degrees": [95.6, 117.2, 122.5], "iao_charge": -0.84, "iao_charge_in_the_clean_stack": -0.82}], "distances_across_the_defect_angstrom": {"Hf156–Hf142": 3.42, "Hf156–Hf139": 3.92, "In21–Hf142": 3.94, "Hf156–In21": 4.05, "Hf139–Hf142": 4.11, "Hf139–In21": 4.28}, "new_bonds_angstrom": {"In2–O216": 2.33, "In8–O64": 2.36, "In13–O174": 2.42, "In17–O57": 2.35, "In38–O126": 2.24, "In38–O225": 2.36, "Hf139–O250": 2.6}, "broken_bonds_angstrom": {"In2–O79": 3.05, "In8–O239": 2.99, "In17–O126": 2.84, "In46–O225": 3.38}, "largest_move_of_a_host_atom_angstrom": {"within 5 Å": 0.64, "beyond": 0.65}, "included_correction_for_periodic_images_eV": 0.14, "near_atoms_angstrom": {"O243": [-0.51, 0.92, 1.6], "O89": [0.27, -1.87, -0.75], "Hf156": [-1.69, -0.75, 1.38], "O250": [2.29, 0.11, 0.37], "Hf139": [0.75, 2.2, 0.53], "Hf142": [1.5, -1.84, 0.82], "In21": [-0.36, -0.67, -2.45], "O55": [-0.32, -2.2, 1.89], "O130": [1.72, -0.16, -2.52], "O220": [-0.41, 1.37, -2.81], "O237": [-0.74, 3.11, -0.65], "O203": [-3.24, 0.23, 0.44], "O245": [1.84, -0.81, 2.62], "O126": [-2.34, -2.36, 0.28], "O107": [1.96, 2.66, -1.05], "O225": [-2.09, -1.82, -2.23], "In29": [3.53, -0.09, -1.4], "O197": [2.42, 2.45, 1.62], "O235": [-2.29, -1.07, 3.18], "O224": [-0.03, 3.63, 1.87], "O116": [3.27, -2.52, 0.11], "O104": [0.07, -1.79, -4.14], "O231": [1.97, -3.54, 2.15], "In44": [2.09, -1.64, -4.02], "O112": [3.89, -1.71, -2.83], "O57": [-4.33, -1.47, -3.59], "In5": [1.58, -5.17, -3.22], "O239": [2.53, -3.69, -4.45], "O96": [3.19, -0.82, -5.57], "In8": [5.02, -2.06, -4.72], "O115": [5.39, -4.11, -3.54], "O64": [-5.21, -0.07, -5.7], "In11": [2.04, -4.57, -6.24], "In48": [-4.24, -1.23, -7.32], "In4": [-3.67, -4.45, -6.59], "O79": [-5.16, -2.92, -6.45], "O223": [2.66, -3.57, -7.96], "O73": [2.31, -0.95, -8.79], "O67": [5.18, -0.53, -8.5], "In2": [4.1, -2.31, -8.88], "O122": [-4.59, -2.6, -9.25], "O54": [4.22, -4.04, -10.06], "O216": [4.19, -1.39, -11.02]}}}], "to_add_to_HSE06's_formation_energies_eV": {"with O from amorphous HfO₂ that is in equilibrium with the element Hf": -5.2}, "charges_tried_and_not_held": {"HSE06": {"0": "an electron lay in the stack's own empty states, wholly or in part"}, "r²SCAN": {"0": "an electron lay in the stack's own empty states, wholly or in part"}}, "agreement_of_the_functionals": {"formation_energies_of_one_sign": "0 of 1"}, "run_times": ["r²SCAN relaxation in our DFT code, 8 runs (249 to 250 atoms): 114 to 502 s each on 16 vCPUs (AMD EPYC, Intel Xeon).", "search of the defect's forms with the learned potential PET-MAD, 2 runs (249 atoms): 243 to 718 s each on 16 vCPUs (AMD EPYC, Intel Xeon).", "r²SCAN single point with a search for lower states in our DFT code, 2 runs (249 to 250 atoms): 163 to 297 s each on 32 vCPUs (AMD EPYC, Intel Xeon).", "r²SCAN rough single points on the proposed forms in our DFT code, 2 runs (249 atoms): 85 to 170 s each on 16 vCPUs (AMD EPYC).", "relaxations with a learned potential, and not DFT, 2 runs (249 atoms): 8 s each on one shared H100.", "HSE06 relaxation in our DFT code, 3 runs (249 to 250 atoms): 19 to 41 s each on one H200.", "HSE06 single point with a search for lower states in our DFT code, 2 runs (249 to 250 atoms): 55 s each on one H200.", "HISS single point with a search for lower states in our DFT code, 2 runs (249 to 250 atoms): 71 to 83 s each on one H200.", "TASK single point with a search for lower states in our DFT code, 2 runs (249 to 250 atoms): 154 to 264 s each on 32 vCPUs (AMD EPYC, Intel Xeon).", "HSE06 relaxation in our DFT code, 2 runs (499 to 500 atoms): 877 to 1,684 s each on 60 vCPUs (AMD EPYC, Intel Xeon)."]}